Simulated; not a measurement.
{"formula": "Sr2NF", "space_group": "Fd-3m", "property": "point defect", "of": {"defect": "interstitial F"}, "method": {"name": "HSE06 supercell at one k-point, with the atoms held where r²SCAN left them after a search in PBEsol, and corrected for its size", "program": "VASP 6.6.1, with our DFT code for the band gap and the permittivities, and pydefect 0.10.1 for the correction", "known_error": "This sort of defect wasn't checked systematically, but donors' levels deeper than 0.1 eV were 0.3 eV from measured ones on average, and anion vacancies' 0.5 eV; it binds localised holes less deeply than our study in r²SCAN, by up to 2 eV in the widest gaps."}, "notes": ["Charges from +1 to −1 were calculated, in a supercell of 64 atoms whose images lie 10.6 Å apart. There, at one mean-value k-point, away from Γ, VASP relaxed ten defect structures with PBEsol, and then, with r²SCAN, the best at each charge that the defect held. A relaxation stops, often at its first step in the second functional, once it is predicted to gain under 4 meV more in the first or 8 meV in the second, and that gain is counted. One that runs out of steps may have up to 50 meV left. The size correction (after Kumagai and Oba) uses a static permittivity of 21.", "Each charge's spin was chosen in PBEsol, at a k-point that splits degenerate levels, so a higher one may be the true one. Only its likeliest places were calculated, so a lower one may have been missed. Only the nearest neighbours are listed, so longer bonds may be left out.", "The remaining notes are on the crystal's structure and ground state.", "The gap in r²SCAN is typically 20 to 30% too narrow, by our tests."], "caution": "Some of these results are doubtful; see the notes after them.", "values": {"host_band_gap_eV": 2.45, "stable_charges": [0, -1], "further_charges_may_be_stable": true, "transition_levels": [{"charges": "0/-1", "above_valence_band_eV": 0.45, "below_conduction_band_eV": 2.0}]}, "structure": {"origin_choice": 2, "cell": {"a": 10.644}, "sites": [["Sr", "32e", 0.2411, 0.2411, 0.2411], ["N", "16c", 0, 0, 0], ["F", "16d", 0.5, 0.5, 0.5]], "relaxed_in": "r²SCAN", "starting_structure": "a calculated one from the Open Quantum Materials Database"}, "ground_state": {"method": "r²SCAN", "program": "our DFT code", "energy_above_hull_meV_per_atom": 0, "magnetic_order": "none"}, "notes_on_the_results": {"notes": ["VASP then ran HSE06 on two of the defect's structures and on the perfect cell, with the atoms held. Those are the states that were stable in r²SCAN or might become so, and the hybrid hasn't tested any other charge. The valence-band top is the perfect cell's highest level, moved by r²SCAN's step from its k-point to the true top, and the gap of 2.4 eV is HSE06's by our DFT code.", "As the Fermi level rises through the gap, the defect's charge goes from 0 to −1. (0/−1) lies 0.45 eV above the valence-band top and 2.00 eV below the conduction-band bottom. No positive state was found to be stable in the gap (but no starting structure put a second hole into the first one's distortion).", "Counting from the valence-band top, the study from r²SCAN's energies, in the same gap, has (0/−1) at 0.68 eV. That study's energy at a charge of 0 isn't plain r²SCAN's, whose self-interaction tends to spread a carrier. The trapped hole's energy is taken from its orbital, as calculated in the same structure without that carrier.", "At a charge of −1, it has 4 Sr at 2.46 Å and 4 F at 2.85 Å. At a charge of 0, with one unpaired electron and 78% of the atoms' spin on one N, it has 4 Sr at 2.43 to 2.46 Å and 4 F at 2.80 to 2.84 Å.", "With self-interaction taken out, the study in r²SCAN traps a hole 0.68 eV from the valence-band top, at a charge of 0. Methods can differ by half an eV or more on such a carrier, even on one structure.", "HSE06 often makes so wide a gap too narrow, by a few tenths of an eV or, in the widest, by over 2 eV, so levels may lie further from one edge or both than is given, and one just inside the true gap may be missed.", "Another form of this crystal is 2 meV per atom lower, so this one may be unstable to a distortion that this supercell can't hold."]}, "run_times": {"this_property": ["Our DFT code, r²SCAN single point (16 atoms, 3×3×3 k-mesh): 6 s on 4 vCPUs (AMD EPYC).", "Our DFT code, HSE06 single point with band energies (16 atoms, 3×3×3 k-mesh, bands at 2 k-points): 37 s on 16 vCPUs (AMD EPYC).", "Our DFT code, r²SCAN single point with band energies (16 atoms, 4×4×4 k-mesh, bands at 4 k-points): 9 s on 4 vCPUs (AMD EPYC).", "Our DFT code, r²SCAN DFPT Γ-point phonons, permittivity and Born charges with their ground state (16 atoms, 4×4×4 k-mesh, further k-points of its own for the field's response): 23 s on 16 vCPUs (AMD EPYC).", "pydefect, finite-size charge corrections, 24 runs: 2 to 5 s each on 4 vCPUs, summing to 68 s.", "Its runs, timed or not, include those on the perfect crystal, and the semilocal search for the defect's structures."]}}